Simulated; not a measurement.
{"formula": "RbCdPO4", "space_group": "P2_1/m", "property": "spin–orbit splittings at the band edges", "method": {"name": "r²SCAN with spin–orbit coupling", "program": "dft", "known_error": "In our tests on 11 semiconductors with no atom heavier than tellurium, r²SCAN's split-off energies were typically 5% under the measured ones (in Carrier and Wei, arXiv:cond-mat/0403409), while its gaps are usually too narrow, and its spin splittings have had only one test against measurement (Sakano et al., arXiv:1205.3005)."}, "notes": ["The bands, and so the gap, were made self-consistent with spin–orbit coupling, with no atom moved.", "The crystal has an inversion, which with time reversal keeps every level twofold, so no band's spins are split.", "Coordinates of k are in the reciprocal axes of the conventional cell.", "The remaining notes are on the crystal's structure and ground state.", "The gap in r²SCAN is typically 20 to 30% too narrow, by our tests."], "values": {"r²SCAN_gap_without_the_coupling_eV": 3.74, "r²SCAN_gap_with_the_coupling_eV": 3.74, "valence_top_at": "near k = (0, 0.25, 0.5)", "conduction_bottom_at": "Γ", "valence_spin_splitting_meV": 0, "valence_spin_splitting_coefficient_α_eV_Å": 0, "conduction_spin_splitting_meV": 0, "conduction_spin_splitting_coefficient_α_eV_Å": 0}, "structure": {"cell": {"a": 5.472, "b": 5.72, "c": 7.348, "beta": 107.5}, "sites": [["Rb", "2e", 0.1961, 0.25, 0.4342], ["Cd", "2e", 0.289, 0.25, 0.9664], ["P", "2e", 0.7377, 0.25, 0.8423], ["O", "2e", 0.9025, 0.25, 0.7053], ["O", "2e", 0.9149, 0.25, 0.0489], ["O", "4f", 0.4467, 0.5348, 0.1909]], "relaxed_in": "r²SCAN", "starting_structure": "a calculated one from the Alexandria database"}, "ground_state": {"method": "r²SCAN", "program": "dft", "energy_above_hull_meV_per_atom": 0, "magnetic_order": "none"}, "notes_on_the_results": {"notes": ["Without the coupling, neither edge is a threefold level that lies clear of the other bands, so no split-off energy is given."]}, "run_times": {"this_property": ["r²SCAN+SOC single point with band energies (14 atoms, 48 k-points, with a search for the band edges over many further k-points): 19 s on 16 vCPUs (Intel Xeon)."]}}